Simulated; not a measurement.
{"formula": "Ca2PBr", "space_group": "R-3m", "property": "band gap", "method": {"name": "HSE06, without phonons or spin–orbit coupling, but for the values that name the coupling", "program": "dft", "known_error": "In our tests on 150 semiconductors to which it gave 1 to 4 eV, HSE06 missed the measured gap by 0.3 eV on average, and was up to about 1 eV too narrow in ionic ones."}, "notes": ["Coordinates of k are in the reciprocal axes of the conventional cell."], "structure": {"cell": {"a": 4.207, "c": 20.867}, "sites": [["Ca", "6c", 0, 0, 0.2649], ["P", "3a", 0, 0, 0], ["Br", "3b", 0, 0, 0.5]], "relaxed_in": "r²SCAN+rVV10", "starting_structure": "a calculated one, made by putting other elements into a structure from the Materials Project or the Crystallography Open Database and relaxing it with the learned potential PET-OMat"}, "values": {"band_gap_eV": 2.3, "gap_type": "indirect", "valence_top_at": "Γ", "conduction_bottom_at": "zone-boundary point k = (0, 0.5, 1)", "least_direct_gap_eV": 2.65, "least_direct_gap_at": "zone-boundary point k = (0, 0.5, 1)", "band_gap_with_spin_orbit_eV": 2.28}, "ground_state": {"method": "r²SCAN+rVV10", "program": "dft", "energy_above_hull_meV_per_atom": 0, "band_gap_eV": 1.82, "magnetic_order": "none"}, "notes_on_the_results": {"notes": ["The gap with spin–orbit coupling is HSE06's, less the 0.02 eV that the coupling takes from the gap in r²SCAN on this structure."]}, "run_times": {"this_property": ["HSE06 single point with band energies (4 atoms, 108 k-points, bands at 2 k-points): 17 s on 16 vCPUs (Intel Xeon).", "r²SCAN single point, 2 runs (4 atoms): 3 s (108 k-points) and 4 s (392 k-points) on 4 vCPUs (AMD EPYC).", "r²SCAN single point with band energies, 2 runs (4 atoms, 108 k-points): 3 s (bands at 8 k-points) and 4 s (bands at 68 k-points) on 4 vCPUs (AMD EPYC).", "r²SCAN+SOC single point with band energies (4 atoms, 108 k-points, with a search for the band edges over many further k-points): 5 s on 16 vCPUs (Intel Xeon).", "Together these used 6.8 vCPU-minutes.", "Of these, the runs added for a study of the band edges with spin–orbit coupling (methods run: r²SCAN, r²SCAN+SOC) used 2.3 vCPU-minutes.", "A calculation may also rest on runs that weren't added for it."]}}